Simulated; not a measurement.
{"formula": "La3Ni2Si3", "space_group": "Cmcm", "property": "relaxed structure and formation energy", "method": {"name": "r²SCAN", "program": "dft", "known_error": "On alloys and other crystals with few anions or none in our tests, it missed measured formation enthalpies by 0.05 eV per atom and volumes by 1.5% on average. Its competing phases and elements may have used any of our builds. Put on one zero, their energies agreed within 0.13 meV per atom in nine of ten, but about one magnetic run in fifty ended in another state."}, "notes": ["A learned potential took the relaxation's first steps, and DFT finished it. No distortion of lower symmetry was looked for, except any that an order of spins or orbitals brings, so the crystal may be unstable against one.", "The hull is built from a list of measured and predicted phases of these elements, in the same method. Most of those were relaxed by a learned potential and then loosely by DFT, which in a few left the potential's cell as it was.", "In our tests the cohesive energies of 22 transition metals missed by 0.4 eV per atom on average, and a compound carries its elements' errors in proportion.", "The states at the Fermi level are averaged over about 0.1 eV.", "A label such as La1 counts that element's sites, in the structure's order.", "The formation energy is relative to double hcp La, ferromagnetic fcc Ni and diamond Si.", "Our list of phases has no other structure of this formula, so none was compared."], "values": {"formation_energy_eV_per_atom": -0.745, "energy_above_hull_meV_per_atom": 33, "cohesive_energy_eV_per_atom": 5.13, "band_gap_eV": 0.0, "states_at_fermi_level_per_eV_per_atom": 0.53, "unenhanced_sommerfeld_coefficient_mJ_per_K2_per_mol_of_atoms": 1.26, "density_g_per_cm3": 5.86, "volume_Å3_per_atom": 21.91, "magnetic_order": "none", "dimensions_of_bonding": 3, "is_polar": false, "nearest_neighbours_Å": {"Ni–Si": 2.4, "La–Ni": 2.99, "La–Si": 3.02}, "neighbours": {"La1": "4 Ni at 2.99 Å, 5 Si (2 at 3.02, 2 at 3.05 and 1 at 3.26 Å) and 6 La (4 at 3.94 and 2 at 3.99 Å)", "La2": "7 Si at 3.08 to 3.31 Å, 4 Ni (3 at 3.17 and 1 at 3.29 Å) and 3 La (2 at 3.94 and 1 at 3.99 Å)", "Ni": "3 Si (2 at 2.40 and 1 at 2.46 Å) and 6 La (2 at 2.99, 3 at 3.17 and 1 at 3.29 Å)", "Si1": "2 Ni at 2.46 Å (109° apart) and 7 La (2 at 3.05, 1 at 3.26 and 4 at 3.31 Å)", "Si2": "2 Ni at 2.40 Å, 1 Si at 2.40 Å and 6 La at 3.02 to 3.29 Å"}, "lowest_mixture_of_other_formulas": [{"formula": "LaNiSi", "space_group": "P2_13", "share_of_atoms": 0.675, "formation_energy_eV_per_atom": -0.76, "structure_is_from": "Alexandria"}, {"formula": "La4Si3", "space_group": "I-43d", "share_of_atoms": 0.175, "formation_energy_eV_per_atom": -0.762, "structure_is_by_analogy": true}, {"formula": "La2NiSi3", "space_group": "P6/mmm", "share_of_atoms": 0.15, "formation_energy_eV_per_atom": -0.876, "structure_is_by_analogy": true}], "energy_above_that_mixture_meV_per_atom": 33}, "structure": {"cell": {"a": 4.139, "b": 11.009, "c": 15.388}, "sites": [["La", "4c", 0, 0.0639, 0.25], ["La", "8f", 0, 0.3525, 0.0936], ["Ni", "8f", 0, 0.3619, 0.6199], ["Si", "4c", 0, 0.7674, 0.25], ["Si", "8f", 0, 0.0787, 0.0539]], "relaxed_in": "r²SCAN", "before_relaxation": {"source": "a calculated one from the Alexandria database", "space_group": "Cmcm", "cell": {"a": 4.139, "b": 11.014, "c": 15.377}, "sites": [["La", "4c", 0, 0.0641, 0.25], ["La", "8f", 0, 0.353, 0.0933], ["Ni", "8f", 0, 0.36, 0.6201], ["Si", "4c", 0, 0.7697, 0.25], ["Si", "8f", 0, 0.0789, 0.0536]]}}, "notes_on_the_results": {"notes": ["The relaxed crystal is itself among the listed phases, one from Alexandria.", "No lower state came from starting with parallel or opposed spins."]}, "run_times": {"relaxation_and_ground_state": ["The learned potential PET-OMat, first guess at the structure, which DFT may not use (16 atoms): 13 s on 4 vCPUs (AMD EPYC).", "r²SCAN single point, 10 runs: from 16 s (16 atoms, 120 k-points, light settings) to 2.9 min (32 atoms, 90 k-points, spin-polarised, light settings) on 4 vCPUs, summing to 8.0 min.", "r²SCAN single point, 2 runs (spin-polarised, light settings): 19 s (16 atoms, 120 k-points) and 42 s (32 atoms, 90 k-points) on 16 vCPUs (AMD EPYC).", "r²SCAN relaxation (16 atoms, 120 k-points, 6 steps): 2.1 min on 4 vCPUs (Intel Xeon Platinum 8259CL).", "r²SCAN single point with band energies (16 atoms, 180 k-points, bands at 150 k-points): 2.4 min on 4 vCPUs (Intel Xeon Platinum 8375C).", "Together these used 67 vCPU-minutes."]}}